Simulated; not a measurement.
{"material": "amorphous Si₄₃Ca₃₉Al₁₈ oxide", "family": "silicate glasses and oxynitrides", "design": {"base": "Si", "second": "Al", "second_percent": 18, "third": "Ca", "third_percent": 39, "fourth": null, "fourth_percent": 0, "nitrogen": 0}, "nominal_atomic_percent": {"Al": 7.14, "Ca": 15.48, "O": 60.32, "Si": 17.06}, "method": "One cell of this glass, which learned potentials quenched from the melt and DFT then relaxed. One cell's values scatter about the glass's. Springs kept the hot anions from pairing. So fast a quench leaves more disorder than a real glass has, and the composition may really crystallise or unmix. VASP then calculated the cells in r²SCAN+rVV10 at one k-point, without spin. A cell counts as relaxed if no force is over 0.15 eV/Å. A learned potential proposes how the ions follow a strain or a field, and directions in which it slides are pinned. That can leave one cell's modulus a fifth too high. The moduli are Voigt's averages, an upper bound. Neighbours are counted within 1.32 times the cation's usual distance to its three nearest anions, and their means are over the cations. The mean bond length averages each kind of bond's median. The formation energy is from the elements' crystals and molecules, whose runs had their own cutoff and k-meshes, with no correction. The electrons' responses are plain r²SCAN's. The spectrum is of independent electrons on a finer mesh, with the empty bands raised by HSE06's shift. Tauc's line is fitted where α is 30,000 to 200,000 per cm, and no gap is given where it ends well below the cells' lowest transitions. The index is at 633 nm, from ε∞ in a finite field, with that spectrum's dispersion.", "check_against_measurements": {"summary": "Against measurements on dense films and bulk glasses of oxides and oxynitrides, this method's mean error, and its root-mean-square error in a change, were: density 1% low and 5% (45 cases); Young's modulus 18% low and 21% (29 cases); index 1% high and 3% (34 cases); dielectric constant κ 3% low and 37% (76 cases); Tauc gap 13% low and 23% (31 cases, and 1 with no value). Over amorphous materials of all sorts, they were 1% high and 2% for 50 bond lengths, and 1% high and 13% for 53 coordination numbers. No formation energy or thermal conductivity was compared.", "properties": {"density": {"bar": "met", "least_change_taken_as_resolved": "12%"}, "Young's modulus": {"bar": "missed, with an error in a change of 21% (23% among films), against a bar of 11% and 64% for predicting no change", "least_change_taken_as_resolved": "26%"}, "refractive index": {"bar": "missed, with an error in a change of 4.1% among films, against a bar of 3.5% and 19% for predicting no change", "least_change_taken_as_resolved": "7%"}, "dielectric constant κ": {"bar": "missed, with an error in a change of 37% (45% among films), against a bar of 15% and 90% for predicting no change", "least_change_taken_as_resolved": "45%"}, "Tauc gap": {"bar": "missed, with an error in a change of 23%, against a bar of 9% and 39% for predicting no change", "least_change_taken_as_resolved": "26%"}, "mean bond length": {"bar": "missed, with an error in a change of 2.7% among films, against a bar of 2% and 22% for predicting no change", "least_change_taken_as_resolved": "4%"}, "mean coordination number": {"bar": "missed, with an error in a change of 13% (15% among films), against a bar of 10% and 69% for predicting no change", "least_change_taken_as_resolved": "17%"}}}, "atoms_in_the_cell": {"Al": 6, "Ca": 15, "O": 58, "Si": 17}, "density_g_per_cm3": 2.799, "youngs_modulus_gpa": 72.825, "mean_coordination": 4.895, "mean_bond_length_angstrom": 2.03, "formation_energy_ev_per_atom": -3.228, "static_dielectric_constant": 8.558, "refractive_index": 1.627, "tauc_gap_ev": 6.507, "bulk_modulus_gpa": 69.843, "shear_modulus_gpa": 27.456, "electronic_dielectric_constant": 2.605, "hse06_gap_between_levels_at_gamma_ev": 5.07, "failures": [], "structure_from_the_learned_potential": {"cubic_cell_side_angstrom": 10.903, "positions_angstrom": {"Al": [[1.634, 1.192, 4.512], [5.007, 1.056, 0.47], [3.394, 8.186, 2.167], [7.966, 7.497, 3.049], [5.857, 1.67, 6.696], [0.946, 9.561, 3.338]], "Ca": [[8.89, 0.754, 0.116], [8.979, 10.799, 3.559], [6.831, 9.451, 6.771], [3.4, 4.542, 0.876], [4.829, 2.142, 3.421], [0.17, 4.224, 10.5], [4.972, 7.692, 10.215], [10.639, 6.127, 3.088], [8.812, 3.999, 8.108], [10.643, 9.662, 6.606], [8.484, 8.003, 9.375], [5.147, 6.631, 4.863], [2.754, 5.875, 8.093], [10.638, 4.139, 5.388], [1.888, 10.391, 9.741]], "O": [[0.99, 5.751, 1.357], [2.955, 7.305, 0.662], [3.607, 1.493, 1.512], [10.383, 9.561, 2.358], [7.446, 4.661, 1.164], [0.398, 4.057, 7.638], [9.185, 7.334, 1.768], [0.859, 8.062, 4.272], [7.169, 3.43, 3.402], [6.955, 6.759, 10.485], [6.77, 6.197, 3.17], [3.589, 8.002, 8.474], [3.271, 0.517, 4.684], [6.483, 9.2, 9.069], [6.87, 7.335, 5.996], [4.928, 9.398, 3.891], [9.727, 4.139, 3.247], [2.605, 7.43, 6.164], [1.391, 6.094, 9.763], [2.383, 9.519, 2.441], [9.052, 8.069, 7.106], [5.01, 2.762, 10.698], [1.365, 2.404, 5.771], [4.378, 10.687, 10.154], [5.047, 8.579, 1.561], [10.353, 10.686, 8.816], [7.505, 2.262, 6.721], [8.811, 1.7, 2.168], [9.154, 5.415, 9.998], [4.452, 5.321, 6.49], [8.982, 7.33, 4.475], [4.426, 5.107, 9.709], [1.783, 3.14, 0.604], [9.798, 2.351, 9.601], [1.54, 1.923, 2.959], [0.473, 10.762, 4.557], [9.959, 1.755, 7.077], [1.249, 1.665, 8.4], [6.66, 0.67, 10.442], [8.902, 5.446, 6.361], [1.162, 0.601, 0.549], [1.296, 5.578, 4.76], [1.828, 9.684, 7.441], [9.117, 2.104, 4.668], [2.921, 3.538, 7.549], [7.317, 9.144, 2.915], [5.344, 3.178, 8.009], [5.744, 0.427, 7.9], [4.989, 4.365, 2.507], [5.788, 0.296, 2.048], [8.975, 9.41, 0.134], [4.772, 2.735, 5.694], [6.972, 4.234, 9.57], [8.585, 10.747, 5.876], [3.244, 7.073, 3.594], [5.803, 0.428, 5.329], [0.403, 8.157, 0.277], [4.279, 9.423, 6.316]], "Si": [[1.413, 6.844, 0.268], [4.47, 10.445, 5.054], [10.532, 1.341, 8.586], [5.385, 3.813, 9.558], [8.463, 6.968, 6.018], [8.715, 1.424, 6.097], [8.738, 2.899, 3.224], [9.952, 8.632, 1.102], [2.007, 6.999, 4.684], [1.96, 1.723, 1.378], [3.043, 8.708, 7.156], [4.357, 3.795, 6.817], [6.557, 4.703, 2.524], [5.846, 10.666, 9.368], [7.665, 5.345, 10.602], [1.457, 2.889, 7.318], [5.812, 9.653, 2.507]]}}, "structure_relaxed_by_dft": {"cubic_cell_side_angstrom": 10.876, "positions_angstrom": {"Al": [[1.619, 1.199, 4.504], [4.99, 1.042, 0.47], [3.396, 8.176, 2.144], [7.963, 7.466, 3.052], [5.837, 1.675, 6.679], [0.944, 9.546, 3.324]], "Ca": [[8.858, 0.757, 0.133], [8.961, 10.77, 3.571], [6.818, 9.428, 6.743], [3.362, 4.573, 0.911], [4.797, 2.138, 3.398], [0.2, 4.222, 10.405], [4.971, 7.671, 10.182], [10.64, 6.096, 3.05], [8.764, 3.965, 8.103], [10.623, 9.625, 6.604], [8.477, 7.977, 9.353], [5.138, 6.637, 4.845], [2.735, 5.871, 8.058], [10.597, 4.151, 5.398], [1.877, 10.316, 9.756]], "O": [[1.027, 5.744, 1.322], [2.946, 7.329, 0.624], [3.584, 1.465, 1.51], [10.351, 9.542, 2.357], [7.428, 4.632, 1.173], [0.395, 4.051, 7.653], [9.169, 7.305, 1.757], [0.86, 8.038, 4.236], [7.151, 3.423, 3.42], [6.946, 6.749, 10.478], [6.751, 6.184, 3.167], [3.584, 7.976, 8.452], [3.252, 0.514, 4.679], [6.47, 9.168, 9.027], [6.864, 7.327, 5.963], [4.923, 9.372, 3.879], [9.706, 4.136, 3.243], [2.61, 7.423, 6.133], [1.348, 6.136, 9.688], [2.382, 9.505, 2.429], [9.051, 8.032, 7.094], [4.991, 2.739, 10.678], [1.349, 2.401, 5.763], [4.361, 10.633, 10.136], [5.053, 8.549, 1.549], [10.334, 10.634, 8.809], [7.487, 2.256, 6.727], [8.789, 1.688, 2.182], [9.137, 5.39, 9.981], [4.454, 5.33, 6.466], [8.991, 7.279, 4.464], [4.385, 5.093, 9.69], [1.787, 3.14, 0.584], [9.777, 2.334, 9.603], [1.526, 1.926, 2.949], [0.467, 10.734, 4.553], [9.94, 1.749, 7.086], [1.259, 1.66, 8.397], [6.641, 0.665, 10.405], [8.863, 5.409, 6.364], [1.12, 0.605, 0.543], [1.305, 5.553, 4.745], [1.831, 9.674, 7.424], [9.106, 2.104, 4.676], [2.912, 3.548, 7.515], [7.319, 9.117, 2.922], [5.319, 3.172, 7.986], [5.697, 0.424, 7.868], [4.969, 4.349, 2.503], [5.785, 0.295, 2.04], [8.925, 9.392, 0.136], [4.758, 2.734, 5.664], [6.937, 4.233, 9.553], [8.568, 10.713, 5.879], [3.244, 7.053, 3.558], [5.804, 0.44, 5.299], [0.391, 8.164, 0.263], [4.284, 9.404, 6.3]], "Si": [[1.409, 6.858, 0.233], [4.467, 10.427, 5.037], [10.517, 1.321, 8.59], [5.352, 3.798, 9.541], [8.454, 6.936, 6.006], [8.7, 1.42, 6.102], [8.719, 2.892, 3.234], [9.912, 8.621, 1.1], [2.01, 6.98, 4.659], [1.943, 1.72, 1.365], [3.046, 8.695, 7.135], [4.349, 3.801, 6.787], [6.537, 4.686, 2.532], [5.822, 10.631, 9.335], [7.647, 5.327, 10.59], [1.453, 2.882, 7.311], [5.817, 9.625, 2.499]]}}, "run_times": ["melt and quench on the learned potential PET-MAD-S 1.6 (with VASP's single points, to correct its pressure), 6 runs (96 to 103 atoms): 4,300 to 9,595 s each on 4 vCPUs (AMD EPYC, Intel Xeon).", "r²SCAN+rVV10 relaxation in VASP, 6 runs (96 to 103 atoms): 261 to 1,054 s each on 16 vCPUs (AMD EPYC, Intel Xeon).", "r²SCAN response to a field in VASP, 4 runs (96 to 103 atoms): 1,079 to 2,800 s each on 16 vCPUs (AMD EPYC, Intel Xeon).", "r²SCAN+rVV10 force constants in VASP, 4 runs (96 to 103 atoms): 420 to 845 s each on 16 vCPUs (AMD EPYC, Intel Xeon).", "r²SCAN+rVV10 elastic constants in VASP, 6 runs (96 to 103 atoms): 762 to 1,144 s each on 16 vCPUs (AMD EPYC, Intel Xeon).", "HSE06 levels in VASP, 4 runs (96 to 103 atoms): 206 to 269 s each on 16 vCPUs (AMD EPYC, Intel Xeon).", "r²SCAN optical spectrum in VASP, 4 runs (96 to 103 atoms): 555 to 1,009 s each on 16 vCPUs (AMD EPYC, Intel Xeon)."]}